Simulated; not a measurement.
{"formula": "K2BaMo2O8", "space_group": "R-3m", "property": "large polarons", "method": {"name": "r²SCAN, by Fröhlich's model and Feynman's solution of it, from the band masses, the Born charges and the vibrations at Γ", "program": "dft", "known_error": "In our tests on six simple semiconductors and halides, the electrons' coupling lay within 20% of the value that follows from measurements in five (listed by Devreese, arXiv:cond-mat/0004497) and was half of it in CuCl (whose measured phonon we took from memory), and holes, edges of d or f bands and compounds of Pb, Bi or Po weren't tested."}, "notes": ["The remaining notes are on the crystal's structure and ground state.", "In a wide-gap oxide of Ti, V, Nb, Ta, Mo or W, the gap in r²SCAN is typically 0 to 15% below the measured edge of absorption, by our tests."], "caution": "Some of these results are doubtful; see the notes after them.", "values": {"electron_frohlich_coupling": null, "electron_polaron_binding_meV": null, "electron_polaron_mass_m_e": null, "hole_frohlich_coupling": null, "hole_polaron_binding_meV": null, "hole_polaron_mass_m_e": null, "mean_longitudinal_polar_phonon_meV": null}, "structure": {"cell": {"a": 5.999, "c": 21.411}, "sites": [["K", "6c", 0, 0, 0.1963], ["Ba", "3a", 0, 0, 0], ["Mo", "6c", 0, 0, 0.4041], ["O", "6c", 0, 0, 0.3217], ["O", "18h", 0.1613, 0.8387, 0.5694]], "relaxed_in": "r²SCAN", "starting_structure": "a calculated one from the Materials Cloud three-dimensional crystals database, as copied in the data set Massive Atomic Diversity"}, "ground_state": {"method": "r²SCAN", "program": "dft", "energy_above_hull_meV_per_atom": 0, "magnetic_order": "none"}, "notes_on_the_results": {"notes": ["A vibration at Γ is imaginary, at 28i cm⁻¹, so the crystal would distort. That vibration's kinetic energy is 47% O and 44% Ba. The model can't be solved with that vibration. ε∞, which doesn't depend on the vibrations, is 2.94."]}, "run_times": {"this_property": ["r²SCAN DFPT Γ-point phonons, permittivity and Born charges with their ground state (13 atoms, 50 k-points, further k-points of its own for the field's response): 20 s on 16 vCPUs (AMD EPYC).", "r²SCAN single point with band energies (13 atoms, 50 k-points, bands at 98 k-points): 7 s on 16 vCPUs (Intel Xeon).", "r²SCAN single point with band energies (13 atoms, 50 k-points, bands at 56 k-points): 14 s on 4 vCPUs (AMD EPYC).", "Together these used 8.1 vCPU-minutes."]}}